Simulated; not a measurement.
{"formula": "TiOBr", "space_group": "Pmmn", "property": "lattice thermal conductivity", "of": {"temperature_K": 300}, "method": {"name": "the phonons' Boltzmann equation with three-phonon, four-phonon and isotope scattering but none by spins, and wave-like tunnelling between branches, on forces from r²SCAN+U+rVV10", "program": "The DFT code, phono3py 4.13 and FourPhonon 1.3, with our own scripts for the force constants", "known_error": "In our test of r²SCAN+rVV10 near 300 K on 14 crystals of layers or chains, and none of molecules, it was typically a factor of 1.4 from the measured value, and mostly too high. None of those was a metal or a magnet, or held hydrogen."}, "notes": ["The conductivity is a mean over directions, for the perfect lattice as it is at 0 K, whether or not that survives to this temperature.", "The force constants were fitted to the forces in 76 randomly displaced supercells, with Born charges found by perturbation theory with PBEsol+U, on the crystal as relaxed in that, with a U of 4 eV on Ti.", "Across weak bonds the value is the least sure: in three layered crystals, other random supercells moved it by 11 to 24%, and the ratio of the best direction to the worst by up to 37%.", "The strongest bonds set the cubic forces' share, which says little of a loosely held atom.", "The carriers' medians are weighted by the heat that each mode carries, and that of the free path needn't be the product of the other two. These medians follow whichever modes still carry the heat, so more scattering can raise them.", "The carriers' speed along a direction is only its part that way, and the figures that name no direction are of the mean.", "Branches are counted from the lowest at each wavevector.", "The phonons' mesh has 2,023 wavevectors, and a listed mode's share of the heat is that of all its equivalent wavevectors together. The modes nearest Γ also stand for the longer waves that the mesh misses, so their shares, and those of the lowest frequencies, depend on the mesh. The four-phonon rates are sampled at random, so the lifetime and share of a mode that is scattered mostly that way can be far off.", "Tunnelling between branches is in the conductivity, and is left out of the shares of the heat and of the medians.", "The grains' walls are taken to scatter every phonon. The values by axis within one grain include tunnelling.", "The heat capacity and the diffusivity too are the vibrations' alone.", "Wavevectors q are in the reciprocal axes of the conventional cell.", "The remaining notes are on the crystal's structure and ground state.", "r²SCAN+U+rVV10 can choose the wrong magnetic order, or give one to a crystal that really has none.", "A U can give moments to a compound with one d electron that really has none, as it does the metal SrVO₃, and VO₂, whose ions really pair."], "caution": "Some of these results are doubtful; see the notes after them.", "values": {"conductivity_W_per_m_K": 9.1, "conductivity_by_axis_W_per_m_K": {"a": 11, "b": 15, "c": 1.1}, "isotopically_pure_conductivity_W_per_m_K": 9.2, "conductivity_in_100_nm_grains_W_per_m_K": 6.5, "conductivity_by_axis_within_one_100_nm_grain_W_per_m_K": {"a": 7.6, "b": 11, "c": 0.57}, "frequency_below_which_heat_is_carried_in_100_nm_grains_cm-1": {"50%": 106, "90%": 405}, "percent_of_heat_by_the_lowest_three_branches_in_100_nm_grains": 39, "lattice_thermal_diffusivity_mm2_per_s": 4.9, "isochoric_heat_capacity_MJ_per_m3_K": 1.86, "heat_carriers": {"median_free_path_nm": 20, "median_speed_km_per_s": 2.9, "median_lifetime_ps": 7.5, "percent_of_heat_capacity_that_carries_half_the_heat": 4.3}, "heat_carriers_along_the_best_direction": {"median_speed_km_per_s": 2.8, "median_lifetime_ps": 5.8, "percent_of_heat_capacity_that_carries_half_the_heat": 3.3}, "heat_carriers_along_the_worst_direction": {"median_speed_km_per_s": 1.5, "median_lifetime_ps": 58, "percent_of_heat_capacity_that_carries_half_the_heat": 0.09}, "frequency_below_which_heat_is_carried_cm-1": {"50%": 79, "90%": 343}, "percent_of_heat_by_frequency_cm-1": {"0 to 100": 59, "100 to 200": 18, "200 to 300": 9, "300 to 400": 6, "400 to 500": 2, "500 to 600": 3, "over 600": 2}, "percent_of_heat_by_branch": {"1": 12, "2": 19, "3": 20, "4": 10, "5": 7, "6": 3, "7 to 18": 28}, "modes_that_carry_the_most_heat": [{"branch": 2, "at": "q = (0, 1/17, 0)", "equivalent_wavevectors": 2, "frequency_cm-1": 17, "speed_km_per_s": 3.2, "lifetime_ps": 400, "percent_of_heat": 3.0}, {"branch": 2, "at": "q = (1/17, 0, 0)", "equivalent_wavevectors": 2, "frequency_cm-1": 18, "speed_km_per_s": 2.9, "lifetime_ps": 370, "percent_of_heat": 2.6}, {"branch": 3, "at": "q = (1/17, 0, 0)", "equivalent_wavevectors": 2, "frequency_cm-1": 27, "speed_km_per_s": 4.8, "lifetime_ps": 88, "percent_of_heat": 1.7}, {"branch": 3, "at": "q = (1/17, 0, 1/7)", "equivalent_wavevectors": 4, "frequency_cm-1": 30, "speed_km_per_s": 4.3, "lifetime_ps": 62, "percent_of_heat": 1.6}, {"branch": 2, "at": "q = (0, 1/17, 1/7)", "equivalent_wavevectors": 4, "frequency_cm-1": 21, "speed_km_per_s": 3.0, "lifetime_ps": 110, "percent_of_heat": 1.3}, {"branch": 2, "at": "q = (1/17, 0, 1/7)", "equivalent_wavevectors": 4, "frequency_cm-1": 20, "speed_km_per_s": 2.7, "lifetime_ps": 110, "percent_of_heat": 1.1}, {"branch": 3, "at": "q = (0, 1/17, 1/7)", "equivalent_wavevectors": 4, "frequency_cm-1": 34, "speed_km_per_s": 4.7, "lifetime_ps": 34, "percent_of_heat": 1.0}, {"branch": 2, "at": "q = (1/17, 1/17, 1/7)", "equivalent_wavevectors": 8, "frequency_cm-1": 29, "speed_km_per_s": 3.1, "lifetime_ps": 42, "percent_of_heat": 1.0}], "heat_capacity_weighted_anharmonic_linewidth_percent_of_frequency": 1.8, "cubic_forces_at_classical_thermal_displacements_percent_of_harmonic": 17, "four_phonon_percent_of_heat_carrying_phonons_scattering": 17, "tunnelling_percent_of_conductivity": 2}, "structure": {"origin_choice": 2, "cell": {"a": 3.522, "b": 3.777, "c": 8.505}, "sites": [["Ti", "2a", 0.25, 0.25, 0.1106], ["O", "2b", 0.25, 0.75, 0.0495], ["Br", "2b", 0.25, 0.75, 0.6706]], "relaxed_in": "r²SCAN+U+rVV10 (U = 1.4 eV on Ti)", "starting_structure": "a measured one from the Crystallography Open Database"}, "ground_state": {"method": "r²SCAN+U+rVV10", "program": "dft", "energy_above_hull_meV_per_atom": 0, "magnetic_order": "antiferromagnetic"}, "notes_on_the_results": {"notes": ["The forces are those of the antiferromagnetic state that was calculated, at 0 K. Its spins or orbitals then have less symmetry than the crystal, so the fit averages the force constants over their domains, and misses the harmonic forces by 1.6%. Heat that the spins carry is left out, and so is their scattering of phonons. That scattering would lower the lattice's part, above all where the spins are disordered. In our test at 300 K, MnF₂, MnO and MnTe, and NiO and Fe₂O₃ with a U, came out at 0.7 to 1.4 times their measured conductivities, but Cr₂O₃ at 3.4 times.", "The conductivity would be 34% higher without four-phonon scattering, and 4% lower in the relaxation-time approximation. The rise without four-phonon scattering is more than those collisions' share suggests, partly since it rests on modes with little other scattering, which are sampled coarsely.", "Our own correction for the longest sound waves, which phono3py's mesh samples poorly, gives 7% of the conductivity.", "By the fitted force constants, the lowest optical mode at Γ is 56 cm⁻¹, moving the atoms mostly along b, with 100% of its kinetic energy on Br; and the lowest mode of the waves that double the cell, at q = (0, 0, 1/2), is 25 cm⁻¹, moving the atoms mostly along b, with 47% of its kinetic energy on Br, 40% on Ti and 13% on O. Under 40 cm⁻¹ the fit can be off by tens of cm⁻¹, and can hide a weak instability. A mode can be low because its atoms are heavy, so these shares needn't show which atom is held most loosely.", "A separate calculation of its harmonic spectrum, by frozen waves, found no imaginary mode at its own wavevectors."]}, "run_times": {"this_property": ["Drawing of randomly displaced supercells: 1 s on 4 vCPUs (AMD EPYC).", "r²SCAN+U+rVV10 single point, 80 runs (spin-polarised): from 15 s (36 atoms, 2×2×2 k-mesh) to 1.9 min (60 atoms, 24 k-points) on 16 vCPUs, summing to 52 min.", "PBEsol+U single point, 4 runs (12 atoms, spin-polarised): from 6 s (24 k-points, light settings) to 8 s (40 k-points) on 4 vCPUs (AMD EPYC), summing to 28 s.", "PBEsol+U search for the lowest filling of the orbitals, 2 runs (12 atoms, 12 k-points, spin-polarised, light settings): 3 to 37 s each on 4 vCPUs (AMD EPYC).", "PBEsol+U relaxation (12 atoms, 40 k-points, spin-polarised, 8 steps): 26 s on 4 vCPUs (AMD EPYC).", "PBEsol+U relaxation (12 atoms, 168 k-points, spin-polarised, 2 steps): 12 s on 16 vCPUs (AMD EPYC).", "PBEsol+U single point with band energies, 3 runs (12 atoms, 168 k-points, spin-polarised): from 9 s (bands at 27 k-points) to 14 s (bands at 96 k-points) on 16 vCPUs (AMD EPYC), summing to 34 s.", "PBEsol+U DFPT permittivity and Born charges with their ground state (12 atoms, 72 k-points, further k-points of its own for the field's response, spin-polarised): 35 s on 16 vCPUs (AMD EPYC).", "phono3py and FourPhonon, phonon Boltzmann transport with three-phonon scattering and randomly sampled four-phonon processes, after a fit of force constants to given forces (6 atoms, 2,023 three-phonon q-points): 5.0 min on 16 vCPUs (AMD EPYC).", "Together these used 16 vCPU-hours."]}}